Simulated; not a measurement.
{"formula": "La2Au4AlGe3", "space_group": "P-4m2", "property": "electric field gradients and quadrupole couplings", "method": {"name": "r²SCAN", "program": "dft", "known_error": "These runs use's own PAW data, which differ from the ground state's."}, "notes": ["The gradients are for atoms at rest. Vzz is the tensor's principal value of largest size. A coupling is the size of eQVzz/h, for the isotope's tabulated quadrupole moment Q (Stone, IAEA, INDC(NDS)-0833, 2021). A site's number counts its element's sites in the structure's order.", "Spin–orbit coupling is left out, which can move the gradients at and beside Au. In our tests it moved some heavy elements' by next to nothing, and Bi's in Bi₂Se₃ by over half."], "caution": "Some of these results are doubtful; see the notes after them.", "values": {"sites": {"La": {"Vzz_1e21_V_per_m2": 4.73, "asymmetry": 0.94, "isotope": "139La", "quadrupole_coupling_size_MHz": 23.6, "highest_NQR_line_MHz": 4.57}, "Au1": {"Vzz_1e21_V_per_m2": -13.1, "asymmetry": 0.0, "Vzz_axis": "along c", "isotope": "197Au", "quadrupole_coupling_size_MHz": 173, "highest_NQR_line_MHz": 86.5}, "Au2": {"Vzz_1e21_V_per_m2": -12.1, "asymmetry": 0.0, "Vzz_axis": "along c", "isotope": "197Au", "quadrupole_coupling_size_MHz": 160, "highest_NQR_line_MHz": 80.0}, "Au3": {"Vzz_1e21_V_per_m2": 3.77, "asymmetry": 0.96, "Vzz_axis": "at right angles to c", "isotope": "197Au", "quadrupole_coupling_size_MHz": 49.8, "highest_NQR_line_MHz": 28.5}, "Al": {"Vzz_1e21_V_per_m2": -2.39, "asymmetry": 0.0, "isotope": "27Al", "quadrupole_coupling_size_MHz": 8.48, "highest_NQR_line_MHz": 2.54}, "Ge1": {"Vzz_1e21_V_per_m2": -6.6, "asymmetry": 0.0, "isotope": "73Ge", "quadrupole_coupling_size_MHz": 31.3, "highest_NQR_line_MHz": 5.21}, "Ge2": {"Vzz_1e21_V_per_m2": 2.62, "asymmetry": 0.36, "isotope": "73Ge", "quadrupole_coupling_size_MHz": 12.4, "highest_NQR_line_MHz": 2.05}}}, "structure": {"cell": {"a": 4.412, "c": 10.72}, "sites": [["La", "2g", 0, 0.5, 0.2421], ["Au", "1a", 0, 0, 0], ["Au", "1b", 0.5, 0.5, 0], ["Au", "2g", 0, 0.5, 0.6276], ["Al", "1c", 0.5, 0.5, 0.5], ["Ge", "1d", 0, 0, 0.5], ["Ge", "2g", 0, 0.5, 0.8644]], "relaxed_in": "r²SCAN", "starting_structure": "a calculated one from the Alexandria database"}, "ground_state": {"method": "r²SCAN", "program": "dft", "energy_above_hull_meV_per_atom": 8, "magnetic_order": "none"}, "notes_on_the_results": {"notes": ["By Löwdin's projections in the DFT code, Au1's d orbitals hold 9.59 electrons, and dxy + dx²−y² − (dxz + dyz)/2 − dz² is +0.04, with z along the axis of Vzz; Au2's d orbitals hold 9.59 electrons, and dxy + dx²−y² − (dxz + dyz)/2 − dz² is +0.04, with z along the axis of Vzz; Au3's d orbitals hold 9.52 electrons, and dxy + dx²−y² − (dxz + dyz)/2 − dz² is 0.00, with z along the axis of Vzz. These counts move charge from anions to cations, so they compare only between sites with like neighbours, and to about 0.03 electron. A positive imbalance makes Vzz more positive, but uneven p orbitals, which aren't counted, often outweigh it.", "The gradient at Au1, Au2 and Au3 is less sure than the known error says. Those of linear gold(I) were 11 to 38% too small, and those of square-planar gold(III) up to 1.9 mm/s off, most of all where the measured one is near zero.", "At La, Al, Ge1 and Ge2, a coarser mesh of k-points may change the gradient by up to a quarter, or by 0.04 × 10²¹ V/m² where it is small.", "Where the asymmetry is near 1, Vzz's sign and axis say little."]}, "run_times": {"this_property": ["r²SCAN single point with electric field gradients (10 atoms, 1,960 k-points): 5.3 min on 4 vCPUs (Intel Xeon).", "r²SCAN single point with electric field gradients on a coarser k-mesh as a check (10 atoms, 968 k-points): 2.9 min on 4 vCPUs (Intel Xeon).", "r²SCAN single point (10 atoms, 432 k-points): 44 s on 4 vCPUs (AMD EPYC).", "Together these used 36 vCPU-minutes."]}}